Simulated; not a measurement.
{"formula": "Hg2Cd3SeS4", "space_group": "I-4m2", "property": "point defect", "of": {"defect": "S vacancy", "site": ["S", "4f", 0, 0.5, 0.6455]}, "method": {"name": "HSE06 supercell at one k-point, with the atoms held where r²SCAN+rVV10 left them after a search in PBEsol, and corrected for its size", "program": "VASP 6.6.1, with our DFT code for the band gap and the permittivities, and pydefect 0.10.1 for the correction", "known_error": "Seven anion vacancies' levels were 0.5 eV from measured ones on average."}, "notes": ["Only the nearest neighbours are listed, so longer bonds may be left out."], "caution": "Some of these results are doubtful; see the notes after them.", "structure": {"cell": {"a": 4.186, "c": 29.56}, "sites": [["Hg", "4e", 0, 0, 0.1953], ["Cd", "2a", 0, 0, 0], ["Cd", "4e", 0, 0, 0.4029], ["Se", "2c", 0, 0.5, 0.25], ["S", "4f", 0, 0.5, 0.0486], ["S", "4f", 0, 0.5, 0.6455]], "relaxed_in": "r²SCAN+rVV10", "starting_structure": "a calculated one, made by putting other elements into a structure from the Materials Project or the Crystallography Open Database and relaxing it with the learned potential PET-OMat"}, "values": {"host_band_gap_eV": 1.04, "stable_charges": [2, 0], "further_charges_may_be_stable": true, "transition_levels": [{"charges": "+2/0", "above_valence_band_eV": 0.76, "below_conduction_band_eV": 0.28}]}, "ground_state": {"method": "r²SCAN+rVV10", "program": "our DFT code", "energy_above_hull_meV_per_atom": 20, "magnetic_order": "none"}, "notes_on_the_results": {"notes": ["Charges from +2 to 0 were calculated, in a supercell of 90 atoms whose images lie 12.6 Å apart. There, at one mean-value k-point, away from Γ, VASP relaxed nine defect structures with PBEsol, and then, with r²SCAN+rVV10, the best at each charge that the defect held. A relaxation stops, often at its first step in the second functional, once it is predicted to gain under 4 meV more in the first or 8 meV in the second, and that gain is counted. One that runs out of steps may have up to 50 meV left. The size correction (after Kumagai and Oba) uses a static permittivity taken as 11.5 to 13.9 by axis. In our DFT code's perturbation theory with r²SCAN a polar vibration is too near zero in frequency to fix the permittivity, and that vibration is taken as real and very soft. That functional gives this crystal a direct gap of only 0.53 eV, so the permittivity is a rough one, from a coarse k-mesh that avoids the points of high symmetry. Of two sites it is on the one that is lowest at a charge of +2, by 0.59 eV in PBEsol. Its other charges were started only there, and on another site its levels may differ.", "VASP then ran HSE06 on two of the defect's structures and on the perfect cell, with the atoms held. Those are the states that were stable in r²SCAN or might become so, and the hybrid hasn't tested any other charge. The valence-band top is the perfect cell's highest level, moved by r²SCAN's step from its k-point to the true top, and the gap of 1.0 eV is HSE06's by our DFT code. These values leave out spin–orbit coupling, which narrows the ground state's gap by 0.04 eV.", "As the Fermi level rises through the gap, the defect's charge goes from +2 to 0. (+2/0) lies 0.76 eV above the valence-band top and 0.28 eV below the conduction-band bottom. It takes more than one electron at once (negative U), and there the charge +1 lies 0.24 eV higher by a hydrogen-like estimate. No negative state was found to be stable in the gap.", "Counting from the valence-band top, the study from r²SCAN+rVV10's energies, in the same gap, has (+2/0) at 0.45 eV.", "At a charge of +2, its 2 nearest Cd (at first 2.54 Å away) move about 0.6 Å outwards, and its 2 nearest Hg (at first 2.56 Å away) move about 0.7 Å outwards. At a charge of 0, one Hg atom nearby moves 1.5 Å towards the site, and then has 2 Cd at 2.96 Å, 1 S at 3.04 Å and 2 Se at 3.11 Å.", "No run was made at a negative charge, since the search stops where PBEsol shows no level of the defect's own for more electrons, so such a state isn't ruled out.", "The remaining notes are on the crystal's structure and ground state.", "In r²SCAN+rVV10, a gap as narrow as this crystal's is often half the real one, or less."]}, "run_times": {"this_property": ["Our DFT code, r²SCAN single point, 2 runs (10 atoms): 9 s (49 k-points) and 26 s (243 k-points) on 4 vCPUs (AMD EPYC).", "Our DFT code, r²SCAN single point with band energies, 3 runs (10 atoms): from 12 s (81 k-points, bands at 4 k-points) to 31 s (128 k-points, bands at 74 k-points) on 4 vCPUs (AMD EPYC), summing to 60 s.", "Our DFT code, HSE06 single point with band energies (10 atoms, 81 k-points, bands at 1 k-point): 2.1 min on 16 vCPUs (AMD EPYC).", "Our DFT code, r²SCAN DFPT permittivity and Born charges with their ground state (10 atoms, 49 k-points): 16 min on 4 vCPUs (Intel Xeon Platinum 8375C).", "Our DFT code, r²SCAN DFPT Γ-point phonons with their ground state (10 atoms, 49 k-points): 49 min on 4 vCPUs (AMD EPYC).", "pydefect, finite-size charge corrections, 8 runs: 2 to 3 s each on 4 vCPUs, summing to 18 s.", "Its runs, timed or not, include those on the perfect crystal, and the semilocal search for the defect's structures."]}}